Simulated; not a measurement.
{"formula": "C14H18Cu2N2O14", "space_group": "P-1", "property": "surface energy and band edges", "of": {"face": "(1 -1 0)", "termination": "H (out of CH2O), with O at 0.28 Å, H (out of C2H2) at 0.38 Å, O (out of CO) at 0.53 Å, H (out of 3 H) at 1.02 Å, half a plane of H at 1.15 Å, half a plane of O at 1.56 Å, half a plane of C at 1.70 Å, half a plane of O at 1.96 Å, half a plane of H at 2.27 Å, 2 H (out of 3 H) at 2.45 Å, CO at 2.77 Å, C (out of CO) at 2.95 Å, C2H (out of C2H2) at 3.05 Å, CHO (out of CH2O) at 3.35 Å and CuCN at 3.63 Å beneath it as cut"}, "method": {"name": "r²SCAN+rVV10 on a slab", "program": "dft"}, "notes": ["The cut isn't flat, but goes round some atoms.", "The cut breaks 3.6 Cu–O (2.06 to 2.49 Å) bonds per nm², besides 3.6 H···O (1.78 to 1.86 Å) hydrogen bonds, for the two new faces together.", "The slab is bare and stoichiometric. A learned potential (PET-OMat) chose its cut and starting positions, from which r²SCAN+rVV10 relaxed it, with its middle held.", "The remaining notes are on the crystal's structure and ground state.", "r²SCAN binds monovalent Cu in oxides too weakly against divalent Cu and the metal, by about 0.1 eV for each Cu atom in our test against measurement. So it makes Cu₂O unstable against CuO and Cu, though the real one is stable.", "Without a U, the gap in r²SCAN+rVV10 of a compound with moments on an open d shell can be several times too narrow.", "r²SCAN+rVV10 can choose the wrong magnetic order, or give one to a crystal that really has none."], "caution": "Some of these results are doubtful; see the notes after them.", "structure": {"cell": {"a": 7.175, "b": 8.08, "c": 9.041, "alpha": 72.38, "beta": 78.34, "gamma": 66.54}, "sites": [["N", "2i", 0.0986, 0.0697, 0.0668], ["H", "2i", -0.005, 0.3162, 0.8967], ["H", "2i", 0.1833, 0.8143, 0.2277], ["H", "2i", 0.164, 0.4936, 0.4839], ["H", "2i", 0.173, -0.0031, 0.6091], ["H", "2i", 0.2398, 0.156, 0.4986], ["H", "2i", 0.2846, 0.3826, 0.9181], ["H", "2i", 0.4729, 0.2929, 0.0271], ["H", "2i", 0.4353, 0.0739, 0.6952], ["H", "2i", 0.4765, 0.146, 0.8247], ["Cu", "2i", 0.2159, 0.1738, 0.1781], ["C", "2i", 0.0032, 0.8248, 0.0577], ["C", "2i", 0.1021, 0.8958, 0.1253], ["C", "2i", 0.1468, 0.6521, 0.7054], ["C", "2i", 0.3113, 0.4967, 0.4916], ["C", "2i", 0.3329, 0.5757, 0.6008], ["C", "2i", 0.4497, 0.3382, 0.2726], ["C", "2i", 0.4766, 0.4206, 0.3906], ["O", "2i", 0.0311, 0.8202, 0.6582], ["O", "2i", 0.1024, 0.5458, 0.828], ["O", "2i", 0.2363, 0.0842, 0.6064], ["O", "2i", 0.2905, 0.2945, 0.3001], ["O", "2i", 0.381, 0.2631, 0.9779], ["O", "2i", 0.4227, 0.6798, 0.843], ["O", "2i", 0.4568, 0.9164, 0.2595]], "relaxed_in": "r²SCAN+rVV10", "starting_structure": "a measured one from the Crystallography Open Database", "slab": {"atoms": 250, "thickness_A": 20.8, "surface_cell": {"a": 9.04, "b": 12.76, "gamma": 107.8}}}, "values": {"surface_energy_J_per_m2": null, "ionisation_energy_eV": null, "electron_affinity_eV": null}, "ground_state": {"method": "r²SCAN+rVV10", "program": "dft", "energy_above_hull_meV_per_atom": 152, "magnetic_order": "antiferromagnetic"}, "notes_on_the_results": {"notes": ["More than 3.5 Å below the face, neighbouring atoms move 1.1 Å against each other as the slab relaxes, so it may no longer be a piece of this crystal. So its figures are unreliable, and none is given as a value."], "on_the_method": {"known_error": "None applies, since it gives no value."}}, "run_times": {"this_property": ["The learned potential PET-OMat, first guess at the structure, which DFT may not use (50 atoms): 27 s on 4 vCPUs (AMD EPYC).", "The learned potential PET-OMat, screening and relaxations of candidate slabs, 6 runs: from 8 s (at most 96 atoms) to 28 min (at most 200 atoms, 14 faces) on 16 vCPUs (AMD EPYC), summing to 47 min.", "r²SCAN+rVV10 relaxation in a fixed cell, 10 runs (spin-polarised, cell with vacuum): from 1.9 min (100 atoms, 6 k-points, 10 steps) to 13 min (250 atoms, 4 k-points, 23 steps) on 16 vCPUs (AMD EPYC), summing to 63 min.", "r²SCAN+rVV10 single point, 19 runs (spin-polarised): from 26 s (50 atoms, 30 k-points) to 7.5 min (250 atoms, 12 k-points, cell with vacuum) on 16 vCPUs (AMD EPYC), summing to 40 min.", "r²SCAN+rVV10 single point with band energies, 6 runs (spin-polarised): from 19 s (50 atoms, 18 k-points, bands at 1 k-point) to 11 min (250 atoms, 12 k-points, bands at 14 k-points, cell with vacuum) on 16 vCPUs (AMD EPYC), summing to 34 min.", "HSE06 single point with band energies (50 atoms, 18 k-points, bands at 1 k-point, spin-polarised): 79 s on 16 vCPUs (AMD EPYC).", "HSE06 single point, 3 runs (spin-polarised, cell with vacuum): from 2.5 min (100 atoms, 4 k-points) to 4.0 min (150 atoms, 2 k-points) on 16 vCPUs (AMD EPYC), summing to 9.3 min.", "Together these used 52 vCPU-hours.", "These runs were for 5 cuts of its faces together."]}}